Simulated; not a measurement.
{"formula": "Sc2CrRh9", "space_group": "P4/mmm", "property": "Bader charges", "method": {"name": "r²SCAN, with Bader's analysis of the density", "program": "our DFT code", "known_error": "In our tests on over 100 crystals, our DFT code's and VASP's mean charges of an element differed by 0.01 e in the median, and by about 0.3 e at most, in perchlorates, where our DFT code's match a calculation with all the electrons."}, "notes": ["Sites are numbered by element in the order of the structure's list, and are given only where an element's atoms differ by 0.05 e or more.", "A Bader charge is not an oxidation state: in a salt it's usually smaller, and in an alloy it also counts how the atoms share the space.", "Our own script averages the atoms' charges, and gives any maximum of the density on a bond between two like atoms of a non-metal or metalloid to those atoms.", "Electrons between the atoms, as in an electride, count as an atom's unless the density has a maximum there.", "The remaining notes are on the crystal's structure and ground state.", "r²SCAN puts the magnetic metals Cr, Fe and Co too low in energy beside many of their compounds, so one that has been made can seem unstable, most of all where that element is among its competing phases.", "r²SCAN can give a metal moments that are too large, or that the real one lacks, and can choose the wrong order."], "structure": {"cell": {"a": 3.852, "c": 11.632}, "sites": [["Sc", "2g", 0, 0, 0.3328], ["Cr", "1a", 0, 0, 0], ["Rh", "1c", 0.5, 0.5, 0], ["Rh", "2e", 0, 0.5, 0.5], ["Rh", "2h", 0.5, 0.5, 0.3293], ["Rh", "4i", 0, 0.5, 0.1569]], "relaxed_in": "r²SCAN", "starting_structure": "a calculated one from the Alexandria database"}, "values": {"mean_charges_e": {"Sc": 1.6, "Cr": 1.05, "Rh": -0.47}, "charges_of_unlike_sites_e": {"Rh1": -0.31, "Rh2": -0.53, "Rh3": -0.56, "Rh4": -0.44}, "mean_basin_volumes_Å3": {"Sc": 9.2, "Cr": 9.6, "Rh": 16.1}}, "ground_state": {"method": "r²SCAN", "program": "our DFT code", "energy_above_hull_meV_per_atom": 8, "magnetic_order": "antiferromagnetic"}, "run_times": {"this_property": ["Our DFT code, r²SCAN single point with Bader charges (24 atoms, 294 k-points, spin-polarised): 54 s on 16 vCPUs (AMD EPYC)."]}}